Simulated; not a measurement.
{"series": "Ions by the loss of Me from M(allyl)Me, in the gas", "what_changes": "the central atom, M", "about": "These values are gathered from the members' own records, and the series may have further members that aren't given here. A pair of members is compared in the methods that have both. The methods disagree on it if two put it in opposite orders, each by more than any stated margin, and it's otherwise too close to tell if one is within that margin. Signs are counted likewise. A percentage is null where the mean size is within the margin. Agreement between methods doesn't show that they're right.", "quantities": [{"quantity": "the threshold at 0 K of dissociative attachment, with the electron on what is lost, in eV", "methods_and_checks": ["A threshold is the least energy that an electron has to bring for the parts at rest, with no barrier or resonance calculated, and a negative one means that the step gives out energy. Single points in PySCF, in a triple-zeta basis with diffuse functions (quadruple zeta for CCSD(T)), on ωB97X-D3(BJ) structures, with a shared spin–orbit shift and, unless the value is vertical, zero-point energy. A member may never have been made. Each ion has the lowest form that any start reached. Other isomers weren't searched for, and may lie lower. Thresholds of attachment aren't checked against measurements."], "members": [{"member": "e⁻ + Zn(allyl)Me → Zn(allyl) + CH3⁻", "ωB97M-V": 3.02, "PBE0-D3(BJ)": 2.98, "r²SCAN-D4": 2.92, "B2GP-PLYP-D3(BJ)": 3.0, "CCSD(T)": 3.07}, {"member": "e⁻ + Ga(allyl)Me → Ga(allyl) + CH3⁻", "ωB97M-V": 1.1, "PBE0-D3(BJ)": 1.26, "r²SCAN-D4": 1.24, "B2GP-PLYP-D3(BJ)": 1.19, "CCSD(T)": 1.12}, {"member": "e⁻ + In(allyl)Me → In(allyl) + CH3⁻", "note": "In(allyl) keeps 1 imaginary mode, of up to 70i cm⁻¹, which pushing the atoms that way didn't remove.", "ωB97M-V": 0.81, "PBE0-D3(BJ)": 0.91, "r²SCAN-D4": 0.85, "B2GP-PLYP-D3(BJ)": 0.76, "CCSD(T)": 0.74}], "agreement": {"margin": 0.05, "all methods": {"on_each_member's_sign": {"agree": 3, "disagree": 0}, "on_each_pair's_order": {"agree": 3, "disagree": 0}}, "PBE0-D3(BJ) against ωB97M-V": {"on_each_member's_sign": {"agree": 3, "disagree": 0}, "on_each_pair's_order": {"agree": 3, "disagree": 0}, "mean_difference": 0.0733, "mean_absolute_difference_as_percent_of_the_mean_size": 6.1, "mean_absolute_difference_in_changes_between_members_as_percent_of_their_mean_size": 9.0}, "r²SCAN-D4 against ωB97M-V": {"on_each_member's_sign": {"agree": 3, "disagree": 0}, "on_each_pair's_order": {"agree": 3, "disagree": 0}, "mean_difference": 0.0267, "mean_absolute_difference_as_percent_of_the_mean_size": 5.7, "mean_absolute_difference_in_changes_between_members_as_percent_of_their_mean_size": 10.9}, "B2GP-PLYP-D3(BJ) against ωB97M-V": {"on_each_member's_sign": {"agree": 3, "disagree": 0}, "on_each_pair's_order": {"agree": 3, "disagree": 0}, "mean_difference": 0.00667, "mean_absolute_difference_as_percent_of_the_mean_size": 3.2, "mean_absolute_difference_in_changes_between_members_as_percent_of_their_mean_size": 6.3}, "CCSD(T) against ωB97M-V": {"on_each_member's_sign": {"agree": 3, "disagree": 0}, "on_each_pair's_order": {"agree": 3, "disagree": 0}, "mean_difference": 0.0, "mean_absolute_difference_as_percent_of_the_mean_size": 2.8, "mean_absolute_difference_in_changes_between_members_as_percent_of_their_mean_size": 5.4}}}, {"quantity": "the threshold at 0 K of dissociative ionisation, in eV", "methods_and_checks": ["A threshold is the least energy that an electron has to bring for the parts at rest, with no barrier or resonance calculated, and a negative one means that the step gives out energy. Single points in PySCF, in a triple-zeta basis with diffuse functions (quadruple zeta for CCSD(T)), on ωB97X-D3(BJ) structures, with a shared spin–orbit shift and, unless the value is vertical, zero-point energy. A member may never have been made. Each ion has the lowest form that any start reached. Other isomers weren't searched for, and may lie lower. The check that follows covers only the members that are marked as within it. On 16 measured thresholds of dissociative ionisation (of halomethanes, three hydrides and three carbonyls), ωB97M-V is off by a mean of 0.25 eV (2.1%), which passes the limit of 3% that was set beforehand, as do its trends."], "members": [{"member": "e⁻ + Zn(allyl)Me → Zn(allyl)⁺ + CH3 + 2 e⁻", "ωB97M-V": 10.08, "PBE0-D3(BJ)": 9.87, "r²SCAN-D4": 9.83, "B2GP-PLYP-D3(BJ)": 9.85, "CCSD(T)": 10.08}, {"member": "e⁻ + Ga(allyl)Me → Ga(allyl)⁺ + CH3 + 2 e⁻", "ωB97M-V": 8.4, "PBE0-D3(BJ)": 8.41, "r²SCAN-D4": 8.41, "B2GP-PLYP-D3(BJ)": 8.4, "CCSD(T)": 8.53}, {"member": "e⁻ + In(allyl)Me → In(allyl)⁺ + CH3 + 2 e⁻", "ωB97M-V": 7.76, "PBE0-D3(BJ)": 7.66, "r²SCAN-D4": 7.6, "B2GP-PLYP-D3(BJ)": 7.57, "CCSD(T)": 7.73}], "agreement": {"margin": 0.05, "all methods": {"on_each_member's_sign": {"agree": 3, "disagree": 0}, "on_each_pair's_order": {"agree": 3, "disagree": 0}}, "PBE0-D3(BJ) against ωB97M-V": {"on_each_member's_sign": {"agree": 3, "disagree": 0}, "on_each_pair's_order": {"agree": 3, "disagree": 0}, "mean_difference": -0.1, "mean_absolute_difference_as_percent_of_the_mean_size": 1.2, "mean_absolute_difference_in_changes_between_members_as_percent_of_their_mean_size": 9.5}, "r²SCAN-D4 against ωB97M-V": {"on_each_member's_sign": {"agree": 3, "disagree": 0}, "on_each_pair's_order": {"agree": 3, "disagree": 0}, "mean_difference": -0.133, "mean_absolute_difference_as_percent_of_the_mean_size": 1.6, "mean_absolute_difference_in_changes_between_members_as_percent_of_their_mean_size": 11.2}, "B2GP-PLYP-D3(BJ) against ωB97M-V": {"on_each_member's_sign": {"agree": 3, "disagree": 0}, "on_each_pair's_order": {"agree": 3, "disagree": 0}, "mean_difference": -0.14, "mean_absolute_difference_as_percent_of_the_mean_size": 1.6, "mean_absolute_difference_in_changes_between_members_as_percent_of_their_mean_size": 9.9}, "CCSD(T) against ωB97M-V": {"on_each_member's_sign": {"agree": 3, "disagree": 0}, "on_each_pair's_order": {"agree": 3, "disagree": 0}, "mean_difference": 0.0333, "mean_absolute_difference_as_percent_of_the_mean_size": 0.6, "mean_absolute_difference_in_changes_between_members_as_percent_of_their_mean_size": 6.9}}}, {"quantity": "the threshold at 0 K of dissociative attachment, with the electron on what remains, in eV", "methods_and_checks": ["A threshold is the least energy that an electron has to bring for the parts at rest, with no barrier or resonance calculated, and a negative one means that the step gives out energy. Single points in PySCF, in a triple-zeta basis with diffuse functions (quadruple zeta for CCSD(T)), on ωB97X-D3(BJ) structures, with a shared spin–orbit shift and, unless the value is vertical, zero-point energy. A member may never have been made. Each ion has the lowest form that any start reached. Other isomers weren't searched for, and may lie lower. Thresholds of attachment aren't checked against measurements."], "members": [{"member": "e⁻ + Zn(allyl)Me → Zn(allyl)⁻ + CH3", "ωB97M-V": 1.89, "PBE0-D3(BJ)": 1.78, "r²SCAN-D4": 1.67, "B2GP-PLYP-D3(BJ)": 1.8, "CCSD(T)": 1.93}, {"member": "e⁻ + Ga(allyl)Me → Ga(allyl)⁻ (rearranged) + CH3", "note": "Ga(allyl)⁻ has 1 stretched or broken Ga–C bond (3.02 Å). So this value isn't comparable with an intact ion's.", "ωB97M-V": 1.21, "PBE0-D3(BJ)": 1.12, "r²SCAN-D4": 0.99, "B2GP-PLYP-D3(BJ)": 1.16, "CCSD(T)": 1.17}, {"member": "e⁻ + In(allyl)Me → In(allyl)⁻ + CH3", "ωB97M-V": 0.71, "PBE0-D3(BJ)": 0.58, "r²SCAN-D4": 0.41, "B2GP-PLYP-D3(BJ)": 0.53, "CCSD(T)": 0.61}], "agreement": {"margin": 0.05, "all methods": {"on_each_member's_sign": {"agree": 3, "disagree": 0}, "on_each_pair's_order": {"agree": 3, "disagree": 0}}, "PBE0-D3(BJ) against ωB97M-V": {"on_each_member's_sign": {"agree": 3, "disagree": 0}, "on_each_pair's_order": {"agree": 3, "disagree": 0}, "mean_difference": -0.11, "mean_absolute_difference_as_percent_of_the_mean_size": 8.7, "mean_absolute_difference_in_changes_between_members_as_percent_of_their_mean_size": 3.4}, "r²SCAN-D4 against ωB97M-V": {"on_each_member's_sign": {"agree": 3, "disagree": 0}, "on_each_pair's_order": {"agree": 3, "disagree": 0}, "mean_difference": -0.247, "mean_absolute_difference_as_percent_of_the_mean_size": 19.4, "mean_absolute_difference_in_changes_between_members_as_percent_of_their_mean_size": 6.8}, "B2GP-PLYP-D3(BJ) against ωB97M-V": {"on_each_member's_sign": {"agree": 3, "disagree": 0}, "on_each_pair's_order": {"agree": 3, "disagree": 0}, "mean_difference": -0.107, "mean_absolute_difference_as_percent_of_the_mean_size": 8.4, "mean_absolute_difference_in_changes_between_members_as_percent_of_their_mean_size": 11.0}, "CCSD(T) against ωB97M-V": {"on_each_member's_sign": {"agree": 3, "disagree": 0}, "on_each_pair's_order": {"agree": 3, "disagree": 0}, "mean_difference": -0.0333, "mean_absolute_difference_as_percent_of_the_mean_size": 4.7, "mean_absolute_difference_in_changes_between_members_as_percent_of_their_mean_size": 11.9}}}]}